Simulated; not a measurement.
{"title": "HCl breaking the Sn–O back bond of (*O)₂SnF₂, on α-cristobalite SiO₂(101) with 4.9 single silanols per nm² (after 1 HF)", "sort": "cleavage of a back bond", "process": "chemical etching, by neutral molecules or atoms in a vacuum, with no ions, light or solvent", "equation": "(*O)₂SnF₂ + HCl(g) → (*O)SnClF₂ + *OH", "notation": "A star marks an atom that is bound to the rest of the solid, a dot a dangling bond, and (g) one molecule or atom in the gas.", "surface": "α-cristobalite SiO₂(101) with 4.9 single silanols per nm². Sn took the place of the reacting Si atom. On the reacting Sn atom, F took the place of OH. The surface had already been through (*O)₃SnF + HF(g) → (*O)₂SnF₂···*OH. Each earlier step gave the lowest such product that a search found, whatever its barrier. The reacting atom also has a dative bond to *OH, which the step's equation leaves out.", "molecules": ["HCl, hydrogen chloride"], "series": [{"series": "A molecule breaks one of a surface atom's bonds (the proton's relay: none; the surface: α-cristobalite SiO₂(101) with 4.9 single silanols per nm²; the site: 1; the bond: to *O (a back bond); the atom's end groups: F₂; the atom's bonds to the solid: 2; the earlier steps: 1 × HF; the reacting element: Sn)", "what_changes": "the etchant", "here": "HCl"}, {"series": "A molecule breaks one of a surface atom's bonds (the etchant: HCl; the proton's relay: none; the surface: α-cristobalite SiO₂(101) with 4.9 single silanols per nm²; the site: 1; the bond: to *O (a back bond); the atom's end groups: F₂; the atom's bonds to the solid: 2; the earlier steps: 1 × HF)", "what_changes": "the reacting element", "here": "Sn"}, {"series": "A molecule breaks one of a surface atom's bonds (the etchant: HCl; the proton's relay: none; the surface: α-cristobalite SiO₂(101) with 4.9 single silanols per nm²; the site: 1; the atom's end groups at first: F; the reacting element: Sn; the kind of bond: one to the solid; the earlier steps' gas: HF)", "what_changes": "the number of earlier steps on that atom", "here": "1, (*O)₂SnF₂, bond to *O (a back bond)"}], "method": {"slab": "The slab was cut from the bulk crystal, with two sheets of tetrahedra. Its lowest layers are held at the bulk's places, and their cut bonds are capped with H. Its top was annealed with the learned potential PET-MAD-S 1.6, and r²SCAN+rVV10 then chose among several forms. For this record DFT relaxed all but the 40 held atoms of the slab's 113 (SnSi₃₁H₁₆O₆₃F₂), in a periodic cell of 12.86 by 12.86 Å at 99° (1.63 nm²) that is 22.5 Å high. The cell's sides and the held atoms' places were set beforehand, with our DFT code, another plane-wave PAW code.", "dft": "Plane-wave PAW DFT in VASP 6.6.1, with a cutoff of 500 eV, the Γ point alone, Gaussian smearing of 0.01 eV and a dipole correction. Each gas is one molecule in a box, at the same cutoff. The PAW datasets are VASP's Cl_h, F_GW_new, H_GW, O_GW_new, Si and Sn_d, whose projectors are applied in real space on slabs. Structures were converged on r²SCAN+rVV10's own forces, to 0.03 eV/Å unless a doubt says otherwise, by our optimiser, in which a learned potential only chooses the next point. Each energy is then a single point from a fresh start, with its total moment held at a whole number. Where a closed shell on a slab had orbitals that polarise easily, or a narrow gap, a start with opposed moments was tried too, and a triplet if that won, if the gap was narrow or, in r²SCAN+rVV10, if one atom had filled and empty levels close together. A molecule with a small gap was tried at other total moments. Other methods began from r²SCAN+rVV10's moments, and on a slab kept an open shell's total. The lowest state is given, and that search can miss a lower one. The values in HSE06-D3(BJ), rev-vdW-DF2 and RPBE are such single points on r²SCAN+rVV10's structures, and not those methods' own minima or saddles. RPBE has no dispersion term, so can put a state that dispersion binds, as it does a large adsorbed molecule, far too high. Short launches in RPBE start each run, seed its spins, and print the charges of r²SCAN+rVV10's orbitals, which they then hold still. Their energies and forces, of which VASP can warn, aren't used. HSE06's exact exchange is on VASP's coarser grid (PRECFOCK = Fast), which by an estimate puts about 1% of such cases off by 0.02 to 0.05 eV, or over 10% of a small value.", "search": "Paths were searched with the potential PET-MAD (PET-MAD-S 1.6, learned from r²SCAN without spin), with D3(BJ) added. From 2 choices of reacting atoms it relaxed 168 poses with the bonds half made, tried to climb from 24 of them to saddles, and drove the bonds from 42 other starts, and found 32 paths, repeats included. 4 of the lowest paths were then tried in DFT. The record gives one that runs downhill from the gas if there is one, and otherwise the lowest, preferring those without side reactions. Each saddle has a negative curvature in DFT, and was followed down on both sides. A lower path, or another reaction altogether, may exist. Any barrier between the gas and the path's start wasn't searched for in DFT. Beside those counts, a second search from 29 new starts, with another learned potential, offered DFT no further path. The lowest product was also sought by a second search, from new starts. Adsorbed forms were then sought again, by 114 relaxations on PET-MAD, this time also keeping those in which a proton passes to a base. DFT relaxed none of the new forms.", "zero_point_terms": "They are harmonic, from the vibrations of 10 atoms at and around the reacting bonds, with all the others held. DFT's are from central differences of 0.03 Å, which soften the turning of an X–H, so that a free H₂'s or HF's reads up to about 200i cm⁻¹. "}, "known_errors": ["Where 17 saddles from the same search were set against experiments, mostly for small molecules on silicon and metals, r²SCAN+rVV10's energy from the gas was off by 0.38 eV on average (70% of their mean size), and too low in 16. Against seven measured activation energies of eliminations from silanes, halodisilanes and germanes in the gas, r²SCAN+rVV10 with zero-point terms was off by 0.18 eV on average (8%), and missed our mark on the changes between like reactions (0.28 eV off, or about 100% of their mean size). On those molecules ωB97M-V (7%) and CCSD(T) (5%) met our marks. The highest step of one atom's removal didn't predict the measured activation energies of eight whole etches of Si and SiO₂, and missed our mark. Three of those, all by halogens or their atoms, had a stage for which no path to a stable product was found, and the other five were off by 0.8 eV on average (about 80%). These checks, and any counts of repeated searches, are from calculations in our DFT code, another code. The quickest 26 of 28 steps that were searched afresh in both codes had the same sort of outcome, though in one a search found only a part of the path. Their r²SCAN+rVV10 barriers and other energies differed by a mean 0.018 eV (under 2%), and by at most 0.05 eV but for two reaction energies (0.13 and 0.28 eV), whose searches probably found different products. The other 2 weren't compared.", "In a random 44 steps with a whole barrier, a harder search from another seed moved that by a mean 0.04 eV (3%), and lowered no highest saddle by over 0.05 eV, but in two it found only a barrier 0.3 or 0.5 eV (5 or 48%) higher. Of eight with a partial or stray path, it lowered one by 1.05 eV (75% of those barriers' mean). Of 11 with no barrier, it gave a saddle in one. ", "Energies are electronic ones, extrapolated to no smearing, with no zero-point, thermal or entropy terms and no spin–orbit coupling. They hold for this slab and coverage, and the slab's size wasn't varied for this case.", "A lower adsorbed form may still lie nearby. ", "A surface that earlier steps prepared may not be in its lowest form. "], "reacting_bonds": {"mechanism_searched": "The reacting Sn atom gains Cl, and the O atom from which it parts gains H.", "site_and_mechanism": "directly", "bonds_to_form": ["Sn81–Cl114", "O78–H115"], "bonds_to_break": ["Cl114–H115", "Sn81–O78"]}, "outcome": "The path reached no stable product. The atoms had to be dragged into the product's bonding, and fell out of it when they were let go. Any saddle among the states only leads to an intermediate on the way. But a separate search did find a product that holds, to which no path is given.", "values": [{"quantity": "barrier", "definition": "The path reached no stable product, so the barrier is unknown.", "eV": null}, {"quantity": "adsorption energy", "definition": "The energy of the adsorbed complex less that of the reactants apart. It's negative where the gas binds, before it reacts. Only places near the reacting sites were searched.", "eV": {"r²SCAN+rVV10": -0.64, "HSE06-D3(BJ)": -0.52, "rev-vdW-DF2": -0.55, "RPBE": -0.08}, "agreement": "The slab's 3 methods with dispersion agree on the sign, and span 0.12 eV, or 19% of r²SCAN+rVV10's value. RPBE, without dispersion, has the same sign as r²SCAN+rVV10.", "zero_point_term_to_add_eV": {"r²SCAN+rVV10": 0.06}}, {"quantity": "reaction energy to the lowest product found", "definition": "The same equation's energy, to the lowest product of a separate search over sites and conformers, which a learned potential proposed and DFT relaxed. No path to that product was calculated. Its route or site: directly. In it O57 is bonded to H115 and Si53; Sn81 is bonded to F112, O78, F111, O85 and Cl114; Cl114 is bonded to Sn81; H115 is bonded to O57.", "eV": {"r²SCAN+rVV10": -1.15, "HSE06-D3(BJ)": -1.14, "rev-vdW-DF2": -1.08, "RPBE": -0.79}, "agreement": "The slab's 3 methods with dispersion agree on the sign, and span 0.07 eV, or 6% of r²SCAN+rVV10's value. RPBE, without dispersion, has the same sign as r²SCAN+rVV10."}], "notes": ["No rate is given, since the barrier or the vibrations that were calculated don't support one."], "states": {"about": "All of these are r²SCAN+rVV10's, unless a key names another method. An atom's number is its place in the cell, and a bonded neighbour is any atom within about 1.3 times the sum of the covalent radii, which at a saddle can be a mere contact. Energies count from the surface before the step, with any arriving gas far away. An imaginary wavenumber is from DFT's curvature along a direction that the optimiser's model gave, so its size is roughly a lower limit. Stiff vibrations are the harmonic ones above 1300 cm⁻¹, of the atoms around the reacting bonds alone. A slab's gap and edges are those of the whole thin slab at its k-points, surface states and underside included, so they aren't the material's own. Where a molecule has no bound empty level, its LUMO is a state of its box. The dipole is the whole cell's, and is positive where its positive end is on top. Bader's charges are from VASP's smooth valence density, in basins that critic2 found, and in tests lay up to 0.23 e from those of our DFT code (about 6% of Si's, and 10% of H's). ", "in_order": [{"state": "the surface before the step", "is": "a minimum", "lengths_Å": {"Sn81–O78": 1.93}, "stiff_vibrations_per_cm": [3648], "bonded_neighbours_Å": {"O78": "Si54 1.62, Sn81 1.93", "Sn81": "F112 1.93, F111 1.97, O57 1.93, O78 1.93, O85 2.19"}, "bader_charges_e": {"O78": -1.45, "Sn81": 2.63}, "gap_eV": {"r²SCAN+rVV10": 4.84, "HSE06-D3(BJ)": 6.09}, "band_edges_from_the_vacuum_eV": {"r²SCAN+rVV10": {"highest_filled": -8.36, "lowest_empty": -3.52}, "HSE06-D3(BJ)": {"highest_filled": -9.29, "lowest_empty": -3.2}}, "dipole_e_Å": -0.26, "angles_deg": {"Sn81–O78–Si54": 131}}, {"state": "the arriving gas", "is": "a molecule of HCl", "lengths_Å": {"Cl114–H115": 1.28}, "stiff_vibrations_per_cm": [2979], "bonded_neighbours_Å": {"Cl114": "H115 1.28", "H115": "Cl114 1.28"}, "bader_charges_e": {"Cl114": -0.3, "H115": 0.3}, "homo_lumo_gap_eV": {"r²SCAN+rVV10": 7.79, "HSE06-D3(BJ)": 8.3}}, {"state": "the adsorbed complex", "is": "a minimum off the path, the lowest that was found with the gas whole, which may lie at another site", "energy_eV": -0.64, "lengths_Å": {"Cl114–H115": 1.37, "Cl114–Sn81": 2.74, "H115–O105": 1.59}, "stiff_vibrations_per_cm": [1870, 3572], "bonded_neighbours_Å": {"Sn81": "F112 1.95, F111 1.97, O78 1.95, O57 1.96, O85 2.21, Cl114 2.74", "O105": "H108 0.97, Si82 1.66", "Cl114": "H115 1.37, Sn81 2.74", "H115": "Cl114 1.37"}, "bader_charges_e": {"Sn81": 2.63, "O105": -1.45, "Cl114": -0.43, "H115": 0.47, "sum over the atoms from the gas": 0.03}, "gap_eV": {"r²SCAN+rVV10": 5.22, "HSE06-D3(BJ)": 6.39}, "dipole_e_Å": -0.11}, {"state": "the path's start", "is": "a minimum", "energy_eV": -0.44, "lengths_Å": {"Sn81–Cl114": 2.87, "O78–H115": 2.45, "Cl114–H115": 1.3, "Sn81–O78": 1.96}}, {"state": "the saddle", "is": "a saddle", "energy_eV": -0.31, "lengths_Å": {"Sn81–Cl114": 2.67, "O78–H115": 1.46, "Cl114–H115": 1.4, "Sn81–O78": 2.03}, "angles_deg": {"H115–Cl114–Sn81": 64, "O78–Sn81–Cl114": 69, "Cl114–H115–O78": 141, "Sn81–O78–H115": 86}, "imaginary_wavenumber_per_cm": 297, "stiff_vibrations_per_cm": [1692, 3571], "bonded_neighbours_Å": {"O78": "Si54 1.64, Sn81 2.03", "Sn81": "F112 1.94, F111 1.97, O57 1.94, O78 2.03, O85 2.20, Cl114 2.67", "Cl114": "H115 1.40, Sn81 2.67", "H115": "Cl114 1.40"}, "bader_charges_e": {"O78": -1.43, "Sn81": 2.62, "Cl114": -0.45, "H115": 0.47, "sum over the atoms from the gas": 0.02}, "gap_eV": {"r²SCAN+rVV10": 4.92, "HSE06-D3(BJ)": 6.13}, "dipole_e_Å": -0.28}, {"state": "intermediate 1", "is": "a minimum", "energy_eV": -0.98, "lengths_Å": {"Sn81–Cl114": 2.37, "O78–H115": 0.97, "Cl114–H115": 2.56, "Sn81–O78": 2.21}, "stiff_vibrations_per_cm": [3582, 3603], "bonded_neighbours_Å": {"O78": "H115 0.97, Si54 1.68, Sn81 2.21", "Sn81": "F112 1.94, F111 1.97, O57 1.97, O78 2.21, O85 2.23, Cl114 2.37", "Cl114": "Sn81 2.37", "H115": "O78 0.97"}, "bader_charges_e": {"O78": -1.48, "Sn81": 2.57, "Cl114": -0.58, "H115": 0.7, "sum over the atoms from the gas": 0.12}, "gap_eV": {"r²SCAN+rVV10": 5.05, "HSE06-D3(BJ)": 6.26}, "dipole_e_Å": -0.41}, {"state": "the path's end", "is": "no minimum, but the point to which the atoms were dragged", "energy_eV": -0.77, "lengths_Å": {"Sn81–Cl114": 2.34, "O78–H115": 0.97, "Cl114–H115": 2.66, "Sn81–O78": 2.58}}]}, "structures": {"about": "Positions in Å of the reacting groups and the atoms that hold them, with the vacuum along +z. The minima and saddles are r²SCAN+rVV10's. The slab is periodic in its plane, so two bonded atoms may be printed a cell apart.", "the path's start": "Si54 4.61 0.35 11.26; O57 7.24 -1.79 11.71; O78 5.65 0.51 12.49; Sn81 6.97 -0.69 13.29; O85 8.62 0.71 12.91; F111 5.80 -1.92 14.28; F112 8.31 -1.02 14.65; Cl114 6.43 1.36 15.23; H115 5.84 2.10 14.35", "the saddle": "Si54 4.61 0.35 11.27; O57 7.25 -1.78 11.69; O78 5.69 0.48 12.50; Sn81 7.04 -0.77 13.34; O85 8.64 0.67 12.93; F111 5.84 -2.04 14.25; F112 8.44 -1.16 14.63; Cl114 6.27 1.13 15.06; H115 5.73 1.21 13.76"}, "run_times": ["r²SCAN+rVV10 relaxation in VASP, with the learned potential PET-MAD choosing the steps (111 atoms): 1,037 s on 16 vCPUs (AMD EPYC).", "r²SCAN+rVV10 single point in VASP, after a rough start in RPBE, 18 runs (111 to 115 atoms): 240 to 594 s each on 32 vCPUs (AMD EPYC, Intel Xeon).", "search for the lowest product with the learned potential PET-MAD and D3(BJ), 4 runs (113 to 115 atoms): 302 to 793 s each on 16 vCPUs (AMD EPYC).", "r²SCAN+rVV10 relaxation in VASP, with the learned potential PET-MAD choosing the steps, 13 runs (111 to 115 atoms): 285 to 934 s each on 32 vCPUs (AMD EPYC, Intel Xeon).", "r²SCAN+rVV10 relaxation of a molecule in VASP, with the learned potential PET-MAD choosing the steps, 2 runs (2 atoms): 57 to 112 s each on 8 vCPUs (AMD EPYC).", "r²SCAN+rVV10 single point of a molecule in VASP, after a rough start in RPBE, 2 runs (2 atoms): 91 to 94 s each on 8 vCPUs (AMD EPYC).", "relaxations with the learned potential PET-MAD and D3(BJ) (113 atoms): 562 s on 8 vCPUs (AMD EPYC).", "search for the step's paths with the learned potential PET-MAD and D3(BJ) (115 atoms): 7,957 s on 16 vCPUs (Intel Xeon).", "starts for a second search with the learned potential PET-MAD and D3(BJ) (115 atoms): 339 s on 8 vCPUs (AMD EPYC).", "searches for saddles and their ends with a learned potential, and not DFT (115 atoms): 89 s on one shared H100.", "r²SCAN+rVV10 search for saddles and their ends in VASP, with the learned potential PET-MAD choosing the steps (115 atoms): 9,046 s on 32 vCPUs (Intel Xeon).", "first guesses at the step's saddles with the learned potential PET-MAD and D3(BJ) (115 atoms): 490 s on 16 vCPUs (AMD EPYC).", "relaxations with a learned potential, and not DFT (115 atoms): 54 s on one shared H100.", "checks of the proposed structures with the learned potential PET-MAD and D3(BJ) (115 atoms): 31 s on 8 vCPUs (AMD EPYC).", "rev-vdW-DF2 single point in VASP, after a rough start in RPBE, 5 runs (113 to 115 atoms): 169 to 213 s each on 16 vCPUs (AMD EPYC, Intel Xeon).", "RPBE single point in VASP, after a rough start in RPBE, 5 runs (113 to 115 atoms): 137 to 188 s each on 16 vCPUs (AMD EPYC).", "HSE06-D3(BJ) single point in VASP, after a rough start in RPBE, 5 runs (113 to 115 atoms): 244 to 691 s each on 32 vCPUs (AMD EPYC, Intel Xeon).", "rev-vdW-DF2 single point of a molecule in VASP, after a rough start in RPBE (2 atoms): 48 s on 8 vCPUs (AMD EPYC).", "RPBE single point of a molecule in VASP, after a rough start in RPBE (2 atoms): 26 s on 8 vCPUs (AMD EPYC).", "HSE06-D3(BJ) single point of a molecule in VASP, after a rough start in RPBE (2 atoms): 37 s on 8 vCPUs (AMD EPYC).", "r²SCAN+rVV10 force constants by finite differences in VASP, 4 runs (113 to 115 atoms): 4,142 to 7,015 s each on 32 vCPUs (AMD EPYC, Intel Xeon).", "r²SCAN+rVV10 force constants by finite differences in VASP (2 atoms): 359 s on 8 vCPUs (AMD EPYC).", "search for adsorbed complexes with the learned potential PET-MAD and D3(BJ) (115 atoms): 831 s on 16 vCPUs (AMD EPYC)."]}